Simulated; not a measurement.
{"formula": "Cu2InF6", "space_group": "Pnnm", "property": "orbital make-up of the electronic states", "method": {"name": "r²SCAN+U (U = 3 eV on Cu), with Löwdin's projections of the states", "program": "our DFT code", "known_error": "In our tests on eleven compounds of Cr to Ni, VASP's U, which acts on other orbitals than our DFT code's, gave the d states 1 to 9 points more of the valence edge, in one made the lowest empty state another band's, and moved the d states' centre up by up to 0.4 eV and the anion's p down by up to 0.6 in the five where those were compared, while another choice of orbitals often changes a share by 10 to 60% of itself."}, "notes": ["Our DFT code projects the states on free atoms' orbitals, made orthogonal by Löwdin's method, and our own script averages over energy, so counts and shares are approximate.", "A shell's centre is the mean energy of the middle 80% of its filled states, over all its element's atoms, and its marks are the means around their 10% and 90% points. Its count includes its share of the bonds, so a formally empty shell has one too.", "What a shell has below the lowest energy that is counted, as in the 2s bands of N, O and F, is left out, so its count can be short.", "Energies are from the valence-band top, and states are counted down to −12 eV, or −17 for In 5s. A shell may have gaps between its marks, so its centre is a mean and needn't be a level. Weight in a distant band can pull a mark far out, and the centre too.", "The U lowers the filled states of the shell that it acts on and raises the empty ones, so these figures depend on its size.", "The shares of the highest filled and the lowest empty state are means over any states that are degenerate with them. Those within 0.3 eV can differ, since a flatter band nearby can outweigh that state.", "The rest of the states lies in shells that aren't named, such as most elements' outer s, or in no orbital, as between the atoms. Most metals' empty p shells aren't projected on, so their neighbours' counts and shares take in part of that weight.", "These states are calculated without spin–orbit coupling, which would split In 5p.", "The remaining notes are on the crystal's structure and ground state.", "In our tests on five chlorides and bromides, the gap in r²SCAN with a U was up to 1.5 eV too narrow. We have tested no fluoride, whose gap may be several eV too narrow.", "r²SCAN+U can choose the wrong magnetic order, or give one to a crystal that really has none."], "caution": "The crystal's structure or ground state is in some doubt; see the notes after the results.", "values": {"filled_shells": {"Cu 3d": {"electrons_per_atom": 9.5, "centre_eV": -2.9, "lower_mark_eV": -5.4, "upper_mark_eV": -1.7}, "In 5s": {"electrons_per_atom": 0.4, "centre_eV": -8.31, "lower_mark_eV": -8.5, "upper_mark_eV": -5.8}, "In 5p": {"electrons_per_atom": 0.5, "centre_eV": -6.79, "lower_mark_eV": -7.5, "upper_mark_eV": -4.5}, "F 2p": {"electrons_per_atom": 5.6, "centre_eV": -5.83, "lower_mark_eV": -7.4, "upper_mark_eV": -4.1}}, "shares_within_0.3_eV_of_the_valence_band_top_percent": {"Cu 3d": 86, "F 2p": 11, "In 5s": 1, "the rest": 3}, "shares_within_0.3_eV_of_the_conduction_band_bottom_percent": {"Cu 3d": 82, "F 2p": 15, "the rest": 2}, "shares_of_the_highest_filled_state_percent": {"Cu 3d": 84, "F 2p": 13, "the rest": 2}, "shares_of_the_lowest_empty_state_percent": {"Cu 3d": 81, "F 2p": 14, "In 5s": 2, "the rest": 3}, "other_spins_edge_below_the_valence_band_top_eV": 1.98, "other_spins_edge_above_the_conduction_band_bottom_eV": 0.77, "top_and_bottom_have_opposite_spins": false}, "structure": {"cell": {"a": 4.756, "b": 5.769, "c": 8.92}, "sites": [["Cu", "4e", 0, 0, 0.1824], ["In", "2c", 0, 0.5, 0], ["F", "4g", 0.1815, 0.1665, 0], ["F", "8h", 0.2496, 0.1454, 0.334]], "relaxed_in": "r²SCAN+U (U = 3 eV on Cu)", "starting_structure": "a calculated one from the Alexandria database"}, "ground_state": {"method": "r²SCAN+U", "program": "our DFT code", "energy_above_hull_meV_per_atom": 95, "magnetic_order": "ferromagnetic"}, "notes_on_the_results": {"notes": ["The remaining notes are on the crystal's structure and ground state.", "The lowest calculated mixture of competing phases rests on the fitted energy of Cu, with which that metal's compounds are usually off by 0.1 eV for each of its atoms, and seldom by over 0.3. Alloys and other metal-rich compounds of Cu are left out in r²SCAN+U, and one of them might lower the mixture.", "The electrons with a U may settle in several states, and this is the lowest that a search found in this cell."]}, "run_times": {"this_property": ["Our DFT code, r²SCAN+U single point with density of states (18 atoms, 120 k-points, 840-point k-mesh for the density of states, spin-polarised): 71 s on 16 vCPUs (AMD EPYC)."]}}